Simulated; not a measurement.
{"formula": "LiTeO2Br", "space_group": "P2_1/m", "property": "spin–orbit splittings at the band edges", "method": {"name": "r²SCAN with spin–orbit coupling", "program": "dft", "known_error": "In our tests on 11 semiconductors with no atom heavier than tellurium, r²SCAN's split-off energies were typically 5% under the measured ones (in Carrier and Wei, arXiv:cond-mat/0403409), while its gaps are usually too narrow, and its spin splittings have had only one test against measurement (Sakano et al., arXiv:1205.3005)."}, "notes": ["The bands, and so the gap, were made self-consistent with spin–orbit coupling, with no atom moved.", "The crystal has an inversion, which with time reversal keeps every level twofold, so no band's spins are split.", "Coordinates of k are in the reciprocal axes of the conventional cell.", "The remaining notes are on the crystal's structure and ground state.", "The gap in r²SCAN+rVV10 is typically 20 to 30% too narrow, by our tests."], "structure": {"cell": {"a": 6.041, "b": 3.99, "c": 7.105, "beta": 95.04}, "sites": [["Li", "2e", 0.1032, 0.25, 0.4013], ["Te", "2e", 0.1795, 0.25, 0.8847], ["Br", "2e", 0.5067, 0.25, 0.2877], ["O", "2e", 0.0046, 0.25, 0.6578], ["O", "2e", 0.9351, 0.25, 0.0715]], "relaxed_in": "r²SCAN+rVV10", "starting_structure": "a calculated one from the Alexandria database"}, "values": {"r²SCAN_gap_without_the_coupling_eV": 2.95, "r²SCAN_gap_with_the_coupling_eV": 2.86, "valence_top_at": "zone-boundary point k = (0.5, 0, −0.5)", "conduction_bottom_at": "near k = (0.21, 0.32, 0.36)", "valence_spin_splitting_meV": 0, "valence_spin_splitting_coefficient_α_eV_Å": 0, "conduction_spin_splitting_meV": 0, "conduction_spin_splitting_coefficient_α_eV_Å": 0}, "ground_state": {"method": "r²SCAN+rVV10", "program": "dft", "energy_above_hull_meV_per_atom": 0, "magnetic_order": "none"}, "notes_on_the_results": {"notes": ["Without the coupling, neither edge is a threefold level that lies clear of the other bands, so no split-off energy is given."]}, "run_times": {"this_property": ["r²SCAN single point, 2 runs (10 atoms): 4 s (60 k-points) and 18 s (240 k-points) on 4 vCPUs.", "r²SCAN single point with band energies, 3 runs (10 atoms, 60 k-points): from 7 s (bands at 55 k-points) to 11 s (bands at 126 k-points) on 4 vCPUs, summing to 26 s.", "r²SCAN+SOC single point with band energies (10 atoms, 60 k-points, with a search for the band edges over many further k-points): 9 s on 16 vCPUs (Intel Xeon).", "Together these used 5.6 vCPU-minutes."]}}